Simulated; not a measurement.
{"formula": "KAu4In6", "space_group": "P-6m2", "property": "Bader charges", "method": {"name": "r²SCAN, with Bader's analysis of the density", "program": "our DFT code", "known_error": "In our tests on over 100 crystals, our DFT code's and VASP's mean charges of an element differed by 0.01 e in the median, and by about 0.3 e at most, in perchlorates, where our DFT code's match a calculation with all the electrons."}, "notes": ["Sites are numbered by element in the order of the structure's list, and are given only where an element's atoms differ by 0.05 e or more.", "A Bader charge is not an oxidation state: in a salt it's usually smaller, and in an alloy it also counts how the atoms share the space.", "Our own script averages the atoms' charges, and gives any maximum of the density on a bond between two like atoms of a non-metal or metalloid to those atoms.", "Electrons between the atoms, as in an electride, count as an atom's unless the density has a maximum there.", "The values leave out spin–orbit coupling."], "structure": {"cell": {"a": 8.132, "c": 4.477}, "sites": [["K", "1a", 0, 0, 0], ["Au", "1c", "1/3", "2/3", 0], ["Au", "3k", 0.7963, 0.2037, 0.5], ["In", "3j", 0.5345, 0.4655, 0], ["In", "3k", 0.1959, 0.8041, 0.5]], "relaxed_in": "r²SCAN", "starting_structure": "a measured one from the Crystallography Open Database"}, "values": {"mean_charges_e": {"K": 0.77, "Au": -0.95, "In": 0.5}, "charges_of_unlike_sites_e": {"Au1": -1.19, "Au2": -0.86, "In1": 0.54, "In2": 0.46}, "mean_basin_volumes_Å3": {"K": 20.3, "Au": 26.6, "In": 21.6}}, "ground_state": {"method": "r²SCAN", "program": "our DFT code", "energy_above_hull_meV_per_atom": 7, "magnetic_order": "none"}, "run_times": {"this_property": ["Our DFT code, r²SCAN single point with Bader charges (11 atoms, 396 k-points): 37 s on 4 vCPUs (AMD EPYC)."]}}